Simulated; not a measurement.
{"series": "Impurities in place of O in the middle of the oxide, in a stack of orthorhombic Hf₀.₅Zr₀.₅O₂ between W(001) electrodes, by the element", "what_changes": "the element", "about": "These values are gathered from the members' own records, and the series may have further members that aren't given here. A pair of members is compared in the methods that have both. The methods disagree on it if two put it in opposite orders, each by more than any stated margin, and it's otherwise too close to tell if one is within that margin. Signs are counted likewise. A percentage is null where the mean size is within the margin. Agreement between methods doesn't show that they're right.", "quantities": [{"quantity": "the formation energy at the electrode's Fermi level, with atoms from their elements, in eV", "methods_and_checks": ["Plane-wave PAW DFT, with waves that fade out about a cutoff of 510 eV and end at 561, a shifted 2×2×1 k-mesh and 0.2 eV of Gaussian smearing, extrapolated to none. The meta-GGA r²SCAN relaxed all the atoms, and so did the screened hybrid HSE06 for a defect that was put over 3.5 Å into the oxide. The other values, with the meta-GGA LAK's and the GGA PBEsol's, are single points on r²SCAN's structures. Each functional's last run had a search for lower electronic states, and a free spin unless a note says otherwise. A hybrid gives the oxide the widest gap of these, and is the least suited to the metal. Against 10 measured barriers for electrons, in stacks with stoichiometric interfaces, HSE06 was 1.34 eV off on average (42% of their size), mostly too low. That failed our check, as it did no better between like cases than predicting no change. Against 8 measured barriers for electrons, in stacks with oxidised interfaces, HSE06 was 0.80 eV off on average (25% of their size), mostly too low. That failed our check, as it did no better between like cases than predicting no change. A defect's shift of the barrier had the measured sign in 9 of 9 cases in HSE06, as a median over sites, though 7 of those medians were under 0.1 eV. No formation energy or size of a shift was checked. The cell is neutral, so any charge on the defect comes from the electrodes, whose Fermi level sets it. Every value is for this cell's 7.5 × 10¹³ defects per cm², with no correction to a lone defect. Inside the oxide that density favours smaller charges, lowers a positive defect's levels and raises a negative one's. No value has vibrations or temperature. At interface 2 the electrode has drawn O outwards, so that the oxide's outer layers there are rebuilt and have O vacancies of their own. The site lies 9.0 Å from the electrode's outer plane at interface 2, in the orthorhombic Hf₀.₅Zr₀.₅O₂, where O176 had two Zr and one Hf."], "members": [{"member": "F", "note": "Its charge state is +1 in HSE06, LAK and r²SCAN.", "HSE06": 0.25, "LAK": 0.15, "r²SCAN": 0.26}, {"member": "N", "note": "Its charge state is −1 in HSE06, LAK and r²SCAN. In HSE06 and r²SCAN the bonding also changed over 5 Å from the defect (O104–Zr128), which is particular to this model, and the bands' shifts include that dipole.", "HSE06": 3.47, "LAK": 3.64, "r²SCAN": 3.48}], "agreement": {"margin": 0.05, "all methods": {"on_each_member's_sign": {"agree": 2, "disagree": 0}, "on_each_pair's_order": {"agree": 1, "disagree": 0}}, "LAK against HSE06": {"on_each_member's_sign": {"agree": 2, "disagree": 0}, "on_each_pair's_order": {"agree": 1, "disagree": 0}, "mean_difference": 0.035, "mean_absolute_difference_as_percent_of_the_mean_size": 7.3, "mean_absolute_difference_in_changes_between_members_as_percent_of_their_mean_size": 8.4}, "r²SCAN against HSE06": {"on_each_member's_sign": {"agree": 2, "disagree": 0}, "on_each_pair's_order": {"agree": 1, "disagree": 0}, "mean_difference": 0.01, "mean_absolute_difference_as_percent_of_the_mean_size": 0.5, "mean_absolute_difference_in_changes_between_members_as_percent_of_their_mean_size": 0.0}}}]}